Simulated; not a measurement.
{"formula": "Hf2Rh2Au", "space_group": "P4/mbm", "property": "optical response and colour of a metal", "method": {"name": "r²SCAN", "program": "dft", "known_error": "In our tests on 21 metals, its reflectance near 633 nm missed the measured one by 4 percentage points in the median, but by 19 to 28 in copper, TiN and AuAl₂, and in an earlier test by 38 in VN."}, "notes": ["The spectrum is that of independent particles, without local fields or spin–orbit coupling. The free electrons' damping isn't calculated, but taken as 0.1 eV. The transitions between bands are smeared by 0.1 eV, and their lifetimes, which would smooth peaks and dips, are left out.", "A reflectance is a flat surface's at normal incidence, and the colour is that of its mirror reflection in daylight. They and ε are means over polarisations. The film is free-standing and has that mean ε, and the sunlight is AM1.5G. The sphere is far smaller than the wavelength, and a value for a range is a mean over photon energy. The dip is the lowest clear local minimum from 390 to 750 nm, and its place is only rough.", "r²SCAN puts the filled d bands of Au too high, so any transitions from them begin too low, in a true metal by some tenths of an eV.", "The lowest plasmon is taken as the first energy at which ε₁ rises through zero with an ε₂ under 2, or under 5 if that zero is sharp. The strongest peak of energy loss can lie far higher. Over 8 eV ε₁ often grazes zero, so the plasmon can be many eV wide, and another zero could have counted. Its energy hasn't been tested against measurement."], "structure": {"cell": {"a": 7.455, "c": 3.169}, "sites": [["Hf", "4g", 0.1644, 0.6644, 0], ["Rh", "4h", 0.3645, 0.8645, 0.5], ["Au", "2b", 0, 0, 0.5]], "relaxed_in": "r²SCAN", "starting_structure": "a calculated one from the Alexandria database"}, "values": {"unscreened_plasma_energy_of_free_electrons_eV": 3.51, "least_unscreened_plasma_energy_over_polarisations_eV": 2.84, "polarisation_of_plasmon_and_onset": "across c", "lowest_plasmon_eV": 12.29, "interband_onset_eV": null, "reflectance_percent": {"450 nm": 45, "550 nm": 46, "633 nm": 49, "650 nm": 49}, "permittivity_at_633_nm": {"ε1": 1.7, "ε2": 17}, "dip_in_reflectance": {"wavelength_nm": 400, "reflectance_percent": 43}, "interband_ε2": {"0.5 eV": 93, "0.75 eV": 54, "1 eV": 38, "1.25 eV": 29, "1.5 eV": 20, "2 eV": 17, "3 eV": 14, "5 eV": 12}, "colour_CIELAB": {"L*": 74, "a*": 0, "b*": 2, "C*": 2}, "sunlight_absorbed_by_an_opaque_piece_percent": 44, "daylight_through_a_10_nm_film_percent": 27, "width_of_hyperbolic_range_eV": 0.0, "absorption_of_a_small_sphere_in_water_um2_per_um3": {"400 to 700 nm": 14, "700 to 1350 nm": 6.3}, "mean_interband_ε2_from_800_to_2500_nm": 43}, "ground_state": {"method": "r²SCAN", "program": "dft", "energy_above_hull_meV_per_atom": 75, "magnetic_order": "none"}, "notes_on_the_results": {"notes": ["The free electrons' plasma energy is 3.51 eV (3.8 across c and 2.8 along c). The plasmon is given for light polarised across c, where the crystal conducts best. That polarisation's ε₁ first rises through zero at 1.72 eV, but with an ε₂ of 14 that is too damped to count as a plasmon. The lowest zero that is sharp, or has little loss, is the plasmon at 12.29 eV.", "For light polarised across c, the ε₂ of the transitions between bands is already over 1 at 0.3 eV, the lowest energy that is looked at, so no onset is given. A clear window, in which it stays under 1 just above the plasmon, is looked for only where the plasmon lies under 5 eV.", "At 633 nm, depending on the polarisation, it reflects 48% across c and 52% along c, a contrast of 3 points by the unrounded values.", "The absorption of a small sphere of it in water has no strong, clear peak between 0.5 and 5 eV, but rises to 41 μm² per μm³ by 5 eV. The sphere's plasmon needs ε₁ near −3.5 and a small ε₂.", "From 3.66 eV to 4.40 eV, ε₁ is negative for one polarisation and positive for another, and that is the widest of several such stretches. But to count as hyperbolic it has to be larger in size than ε₂ in both, and no such range is 0.05 eV wide. Within that stretch it comes nearest at 4.20 eV, where ε is 2.8 + 14i across c and −2.0 + 11i along c."]}, "run_times": {"this_property": ["r²SCAN single point with independent-particle optics (10 atoms, 350 k-points, 175-point k-mesh for the optics, 199 bands, k·p interpolation between the k-points): 2.6 min on 4 vCPUs (Intel Xeon)."]}}